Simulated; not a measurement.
{"formula": "Ba2CaTeO6", "space_group": "Fm-3m", "property": "point defect", "of": {"defect": "V on Te's site"}, "method": {"name": "r²SCAN supercell at one k-point, searched from several starting structures in PBEsol, corrected for its size, and set against HSE06's band edges", "program": "VASP 6.6.1, with our DFT code for the band edges and the permittivity, and pydefect 0.10.1 for the correction", "known_error": "Twenty-nine levels of Ti to Cu, nearly all in tetrahedral semiconductors, were 0.2 eV from measured ones on average, but both in gaps of over 3.5 eV were 0.8 too high; formation energies were 0.5 eV off for Schottky and Frenkel pairs, nearly all in halides, and a like calculation of neutral oxygen vacancies was 0.8 eV off."}, "notes": ["This V has no valence electron left to give once the defect's charge is −1, so at +1 the further holes are on the host's atoms. Only the nearest neighbours are listed, so longer bonds may be left out.", "The remaining notes are on the crystal's structure and ground state.", "The gap in r²SCAN is typically 20 to 30% too narrow, by our tests."], "caution": "Some of these results are doubtful; see the notes after them.", "values": {"stable_charges": null, "transition_levels": null}, "structure": {"cell": {"a": 8.409}, "sites": [["Ba", "8c", 0.25, 0.25, 0.25], ["Ca", "4a", 0, 0, 0], ["Te", "4b", 0.5, 0.5, 0.5], ["O", "24e", 0.2705, 0, 0]], "relaxed_in": "r²SCAN", "starting_structure": "a calculated one from the Materials Project"}, "ground_state": {"method": "r²SCAN", "program": "our DFT code", "energy_above_hull_meV_per_atom": 0, "magnetic_order": "none"}, "notes_on_the_results": {"notes": ["Charges from +3 to −2 were calculated, in a supercell of 60 atoms whose images lie 10.3 Å apart. There, at one mean-value k-point, away from Γ, VASP relaxed 25 defect structures with PBEsol, and then, with r²SCAN, the best at each charge that the defect held. A relaxation stops, often at its first step in the second functional, once it is predicted to gain under 4 meV more in the first or 8 meV in the second, and that gain is counted. One that runs out of steps may have up to 50 meV left. The size correction (after Kumagai and Oba) uses a static permittivity of 17.1.", "The band edges are HSE06's, by our DFT code, 5.2 eV apart. Aligned by the mean electrostatic potential, HSE06's valence-band top lies 0.81 eV below r²SCAN's, and its conduction-band bottom 0.29 eV above r²SCAN's, whose gap is 4.13 eV with the supercell's settings. These values leave out spin–orbit coupling, which hardly changes the ground state's gap. Unless it is said below, a deep level stays put while those edges move, so its depth changes by that edge's shift.", "The defect's levels aren't settled, since at a charge of +2 a run didn't finish or didn't settle.", "The study goes on without counting those runs of the defect, so none of the numbers below is settled. As the Fermi level rises through the gap, the defect's charge goes from +2 to +1, then −1, then −2. (+2/+1) lies 0.48 eV above the valence-band top and 4.74 eV below the conduction-band bottom. (+1/−1) lies 1.40 eV above the valence-band top and 3.82 eV below the conduction-band bottom. It takes more than one electron at once (negative U), and there the charge 0 lies 0.12 eV higher. (−1/−2) lies 3.97 eV above the valence-band top and 1.26 eV below the conduction-band bottom.", "At a charge of −1, it has 6 O at 1.91 Å, where Te had 6 O at 1.93 Å. At a charge of −2, with one unpaired electron and 94% of the atoms' spin on one V, it has 6 O at 1.95 to 1.99 Å, where Te had 6 O at 1.93 Å. At a charge of +1, it has 6 O at 1.76 to 2.07 Å, where Te had 6 O at 1.93 Å, and lies 0.3 Å off the site, and two O have formed a bond of 1.48 Å. At a charge of +2, with one unpaired electron and 75% of the atoms' spin on four O, it has 6 O at 1.73 to 2.09 Å, where Te had 6 O at 1.93 Å, and lies 0.3 Å off the site, and 2 O atoms have moved 0.7 Å off their sites, and two O have formed a bond of 1.41 Å.", "Formation energy, not settled: 0.87 eV with the Fermi level in mid-gap (0.20 eV at the valence-band top and −2.99 eV at the conduction-band bottom), under the conditions of growth that favour the defect most, with chemical potentials, counted from the elements at 0 K, of −9.42 eV for V and −5.52 eV for Te, in equilibrium with O₂ gas at 1000 K and 1 bar, solid BaO from the Materials Project, solid CaO from the Materials Project and solid Ba₃V₂O₈ from the Materials Project. Where the energy is below zero, the defect would form until it had moved the Fermi level.", "At a charge of 0 the defect can capture an electron from the conduction-band bottom, which frees 3.93 eV. Its luminescence isn't settled, since its levels aren't, so these numbers are only for information. The atoms then move, by 2.7 amu^½ Å in mass-weighted distance, and give 0.95 eV to phonons, so the emission peaks at 2.99 eV. Of that relaxation, 0.40 eV is the correction for the cell's size, mostly for the ions' polarisation beyond it. The motion and its forces are only those within the cell. By the forces that set off that motion, the phonons' mean energy is 51 meV, and so the Huang–Rhys factor is 19. That makes the band 0.52 eV wide at half its height in the cold, and 0.60 eV at 300 K. The two states' parabolas cross 2.4 eV up, which is the classical barrier to capture without light. Any error in HSE06's gap passes into these energies. This capture is at the level (0/−1), 1.29 eV above the valence-band top and 3.93 eV below the conduction-band bottom. That isn't among the levels above, since the state at a charge of 0 misses being stable by 0.12 eV where it comes nearest. In that state, with one unpaired electron and 57% of the atoms' spin on one O, it has 6 O at 1.79 to 2.05 Å, where Te had 6 O at 1.93 Å.", "At a charge of +2 and +1 at least one starting structure didn't settle, or rearranged the whole cell, and is left out. Where V has a partly filled d or f shell, its levels are less sure, since r²SCAN misplaces such a shell."]}, "run_times": {"this_property": ["Our DFT code, HSE06 single point with band energies (10 atoms, 4×4×4 k-mesh, bands at 1 k-point): 30 s on 16 vCPUs (AMD EPYC).", "Our DFT code, r²SCAN single point with band energies (10 atoms, 5×5×5 k-mesh, bands at 4 k-points): 4 s on 4 vCPUs (AMD EPYC).", "Our DFT code, r²SCAN DFPT Γ-point phonons, permittivity and Born charges with their ground state (10 atoms, 4×4×4 k-mesh, further k-points of its own for the field's response): 63 s on 4 vCPUs (Intel Xeon Platinum 8488C).", "pydefect, finite-size charge corrections, 26 runs: 2 to 3 s each on 4 vCPUs, summing to 53 s.", "Its runs, timed or not, include those on the perfect crystal, and any on an element, but not those behind its hull of competing phases."]}}